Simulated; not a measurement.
{"material": "perovskite CaTiO₃ with 4 Na for Ca and 4 Nb for Ti in 8 formula units, with its cations in a quasi-random order, stress-free", "wanted": "its permittivity, soft modes and gap, as a capacitor's dielectric", "series": ["perovskite ATiO₃ with 4 Na for A and 4 Nb for Ti in 8 formula units, with its cations in a quasi-random order, stress-free: A changes", "perovskite CaTiO₃ with 4 Na for Ca and 4 M for Ti in 8 formula units, with its cations in a quasi-random order, stress-free: M changes", "perovskite CaTiO₃ with 4 Na for Ca in 8 formula units, made neutral, with its cations in a quasi-random order, stress-free: what makes it neutral changes", "perovskite CaTiO₃ with 4 M for Ca and 4 Nb for Ti in 8 formula units, with its cations in a quasi-random order, stress-free: M changes", "perovskite CaTiO₃ with n times 1 Na for Ca and 1 Nb for Ti, with its cations in a quasi-random order, stress-free: the share changes"], "method": "Plane-wave PAW DFT in VASP 6.6.1 (a patched build, r10), at 0 K and without spin, in a neutral periodic cell, Ca₄Na₄Ti₄Nb₄O₂₄. It has a cutoff of 600 eV, mostly the GW potentials, a correction for Pulay stress, and 8 k-points, moved a quarter of a step off Γ. Its cations' order is the one in that cell whose pair correlations are nearest to a random alloy's. The learned potential PET-MAD searched for distortions from 34 shaken starts, and PBEsol relaxed its lowest 3 minima and went on from the lowest. As the cell repeats, its added Na and Nb atoms form an endless network of sites under 4 Å apart. Each functional relaxed the atoms and the lattice itself, and went on downhill wherever a vibration at Γ was unstable, alone or with a strain, whose stiffness was taken from the learned potential. So only distortions with this cell's period were tried. PBEsol then relaxed the cell again from forms in which some or all of its oppositely polarised chains of octahedra were made parallel. None ended in another form of this phase that was clearly lower. Force constants are by central differences: along all 117 directions in PBEsol, and along the soft and polar ones (30 in r²SCAN+rVV10 and 30 in the LDA) in the others, with PBEsol's between the rest. Optical permittivities and Born charges are by perturbation theory, which VASP doesn't have for meta-GGAs. So each permittivity that is labelled r²SCAN+rVV10 has that functional's structure and forces, but PBEsol's optical part and Born charges on that structure. For fields of 1 MV/cm, the atoms are relaxed at fixed strain under the field's forces on their zero-field Born charges, with the symmetry that the field leaves. Gaps are on a finer mesh through Γ. A hybrid's is for the r²SCAN+rVV10 structure, as PBEsol's gap there plus the hybrid's change from it on a coarse mesh. The dielectric-dependent hybrid is PBE0 with its share of exact exchange set to 1 over PBEsol's mean optical permittivity there. In r²SCAN+rVV10 the force on an atom of Na has a numerical ripple as it crosses the real-space grid. That was measured by sliding the whole crystal rigidly, at one k-point, and taken off the force constants, though some of it remains in the structure and in the values in a field. ", "definitions": "Permittivities are relative and at fixed strain, for one domain with classical ions at 0 K, and have no part from moving walls, hopping defects or carriers. a, b and c are the conventional axes of the ideal perovskite structure, as this cell deforms them. Where it shears them, values along a, b and c are along the three perpendicular directions that lie nearest to them. A mean is a third of the trace. A numerical range is for every force constant being 0.1 eV/Å² stiffer or softer, and a permittivity is given as over a value where a direction that carries a dipole is too flat to resolve. The permittivity between two fields is the change in electric displacement over the change in field, each applied to the relaxed cell. An axis's soft mode is the lowest transverse vibration that gives at least a tenth of the ions' permittivity along it, or else the one that gives most. Where several give about a tenth, a slight change in the forces can change which that is. A negative frequency is an imaginary one. A polar distortion is one that allows a polarisation which the ions on their ideal sites wouldn't, and may be only a dopant's off-centring. Shifts are from the nearest ideal sites, less the anions' mean shift. Their polarisation has no part from the electrons, and includes that of the atoms that move around a dopant or vacancy, which isn't ferroelectricity. Space groups hold within 0.012 Å, and coordinations are Hoppe's effective ones. A cell's framework is the bonds of the cations on Ti's sites, up to 1.3 times each one's mean length. The cell counts as its phase while it keeps most of the ideal framework's bonds, gains few others, and keeps roughly its shape, so it may be tilted, distorted, or rebuilt around a dopant.", "known_errors": ["Against measurements, where the first method is judged by marks that were set beforehand. In these checks alone, a cell with any polar distortion counts as having a 1/ε of 0, since none of the measured crystals is ferroelectric.", "1/ε of titanates and KTaO₃ at room temperature, in r²SCAN+rVV10, PBEsol and the LDA: 5 values are off by a mean 46%, 61% and 32%, or with signs −43%, −61% and −12% (mark 20%). That misses. Scored again afterwards, with each polar cell's own permittivity: 5 values are off by a mean 36%, 42% and 32%, or with signs −33%, −41% and −12%.", "1/ε of rutile, titanates and BaZrO₃ under 50 K, in r²SCAN+rVV10, PBEsol and the LDA: 6 values are off by a mean 32%, 49% and 31%, or with signs −27%, −49% and −2.7% (mark 20%). That misses.", "1/ε between undoped oxides or their axes, in r²SCAN+rVV10, PBEsol and the LDA: 20 changes are off by 23%, 24% and 26% of their mean size (mark 50%); the sign is right in 20, 20 and 20 of 20 (mark 80%). That passes. Scored again afterwards, with each polar cell's own permittivity: 20 changes are off by 24%, 26% and 26% of their mean size; the sign is right in 20, 19 and 20 of 20.", "1/ε with doping or alloying, in rutile, perovskites and MgO, where Al in rutile has only a sign, in r²SCAN+rVV10, PBEsol and the LDA: 7 changes are off by 132%, 122% and 136% of their mean size (mark 50%); the sign is right in 8, 5 and 7 of 10 (mark 80%). That misses. Scored again afterwards, with each polar cell's own permittivity: 7 changes are off by 62%, 72% and 63% of their mean size; the sign is right in 8, 6 and 7 of 10.", "Whether a crystal, alloy or strained film is ferroelectric when cold, in r²SCAN+rVV10, PBEsol and the LDA: it's right in 17, 15 and 17 of 19 (mark 80%). That passes.", "SrTiO₃'s permittivity between ±1 MV/cm at room temperature, from a fit that is probably extrapolated, and which of two directions in rutile a field lowers more, in r²SCAN+rVV10, PBEsol and the LDA: 1 value is off by 39%, 54% and 17%, or with signs 39%, 54% and 17% (mark 30%); the sign is right in 1, 1 and 1 of 1 (mark 100%). That misses.", "Undoped oxides' soft modes at room temperature, in r²SCAN+rVV10, PBEsol and the LDA: 11 values are off by a mean 17%, 27% and 15%, or with signs −14%, −27% and −9% (mark 15%). That misses.", "Undoped oxides' lattice constants at room temperature, in r²SCAN+rVV10, PBEsol and the LDA: 12 values are off by a mean 0.2%, 0.3% and 1.2%, or with signs −0.2%, −0.3% and −1.2% (mark 0.5%). That passes.", "Undoped oxides' optical permittivity, which for the first method is PBEsol's on its structure, in r²SCAN+rVV10, PBEsol and the LDA: 7 values are off by a mean 15%, 16% and 15%, or with signs 15%, 16% and 15% (mark 10%). That misses.", "Undoped oxides' gaps, mostly optical ones, in HSE06, the dielectric-dependent hybrid, r²SCAN+rVV10, PBEsol and the LDA: 18 values are off by a mean 8%, 6%, 29%, 42% and 40%, or with signs −2.6%, 3.0%, −29%, −42% and −40% (mark 10%); 11 changes are off by 38%, 20%, 38%, 48% and 43% of their mean size (mark 50%); the sign is right in 10, 11, 10, 9 and 10 of 11 (mark 80%). That passes.", "Undoped CaTiO₃'s permittivity in r²SCAN+rVV10 is about 290 to 590 along its axes, against a measured 170 at room temperature (quoted by Železný and others).", "A ferroelectric cell's permittivity is that of one frozen domain. So a dopant or strain that makes it more polar can lower it here, and yet raise it at room temperature, by bringing the Curie point nearer. No such permittivity has a check against measurements.", "A finer k-mesh moved a soft mode's force constant by up to 0.1 eV/Å² in rutile, anatase and SrTiO₃, which is about 3% of a permittivity of 100, and 30% of one of 1,000. Equivalent axes can differ by as much. Four cases were repeated whole on finer meshes, which moved their gaps by under 1%.", "In the first 63 repeats in Quantum ESPRESSO, with other potentials, PBEsol's 1/ε differed by a median 3%. Soft crystals differed more: KTaO₃'s permittivity was about 330 here and 2,500 there, and BaO's 109 and 75.", "A doped cell is one arrangement, and not an average over them. So the arrangement, and the cell's shape, can decide the sign of a change, and of a trend with the share.", "The learned potential slightly favours polar forms. Of the first 135 cells that were searched again from another seed, two ended lower, by 1 and 4 meV per formula unit. "], "doubts": ["Some of these results are doubtful; see the notes after them."], "static_permittivity_along_a_b_c": {"r²SCAN+rVV10": [94.8, 120, 161], "PBEsol": [93.3, 125, 189], "LDA": [92.7, 154, 159]}, "mean_static_permittivity": {"r²SCAN+rVV10": 125, "PBEsol": 135, "LDA": 135}, "principal_static_permittivities": {"r²SCAN+rVV10": [92.8, 117, 166], "PBEsol": [91.5, 124, 191], "LDA": [91.3, 149, 166]}, "optical_permittivity_along_a_b_c": {"PBEsol on the r²SCAN+rVV10 structure": [5.8, 5.88, 5.98], "PBEsol": [5.76, 5.88, 5.99], "LDA": [5.92, 6.03, 6.08]}, "along c (the most polarisable axis in PBEsol)": {"static_permittivity's_numerical_range": {"r²SCAN+rVV10": [150, 175], "PBEsol": [174, 207], "LDA": [148, 173]}, "permittivity_between_fields_of_±1_MV_per_cm": {"r²SCAN+rVV10": 180, "PBEsol": 182, "LDA": 146}, "polarisation_gained_in_each_field_uC_per_cm2": {"r²SCAN+rVV10": [10.84, 20.8], "PBEsol": [11.82, 20.17], "LDA": [10.77, 14.94]}, "energy_stored_in_each_field_J_per_cm3": {"r²SCAN+rVV10": [4.84, 9.18], "PBEsol": [5.25, 8.47], "LDA": [4.94, 7.09]}}, "soft_mode_along_a_b_c_per_cm": {"r²SCAN+rVV10": [85, 67, 98], "PBEsol": [79, 66, 70], "LDA": [110, 66, 84]}, "its_share_of_the_ions'_permittivity": {"r²SCAN+rVV10": [0.34, 0.31, 0.23], "PBEsol": [0.39, 0.28, 0.15], "LDA": [0.31, 0.21, 0.14]}, "the_cell's_lowest_and_highest_optical_vibration_per_cm": {"PBEsol": [66, 862]}, "gap_eV": {"r²SCAN+rVV10": 2.7, "PBEsol": 2.28, "LDA": 2.27, "HSE06": 3.74, "dielectric-dependent hybrid": 3.79}, "dielectric-dependent_hybrid's_share_of_exact_exchange": 0.17, "space_group": {"r²SCAN+rVV10": "P1, with a polar distortion", "PBEsol": "P1, with a polar distortion", "LDA": "P1, with a polar distortion"}, "a_b_c_A": {"r²SCAN+rVV10": [3.856, 3.85, 3.836], "PBEsol": [3.861, 3.852, 3.838], "LDA": [3.817, 3.81, 3.799]}, "angles_deg": {"r²SCAN+rVV10": [89.9, 89.9, 91.0], "PBEsol": [89.9, 89.9, 90.9], "LDA": [89.8, 89.9, 91.2]}, "volume_per_formula_unit_A3": {"r²SCAN+rVV10": 56.93, "PBEsol": 57.07, "LDA": 55.23}, "mean_polar_shift_of_Ti_along_a_b_c_A": {"r²SCAN+rVV10": [0.11, 0.022, -0.002], "PBEsol": [0.115, 0.02, -0.003], "LDA": [0.089, 0.025, -0.005]}, "polarisation_of_the_ions'_shifts_by_formal_charges_uC_per_cm2": {"r²SCAN+rVV10": 12.0, "PBEsol": 13.1, "LDA": 9.6}, "mean_angle_at_the_anions_that_join_octahedra_deg": {"r²SCAN+rVV10": 154.3, "PBEsol": 155.1, "LDA": 153.6}, "what_explains_them_in_r²SCAN+rVV10": {"by_element": {"Ca": {"mean_bond_A": 2.459, "shortest_bond_A": 2.307, "coordination": 7.8, "largest_shift_A": 0.35, "mean_PBEsol_born_charge_along_a_b_c_e": [2.42, 2.44, 2.4]}, "Na": {"mean_bond_A": 2.527, "shortest_bond_A": 2.313, "coordination": 7.7, "largest_shift_A": 0.22, "mean_PBEsol_born_charge_along_a_b_c_e": [1.11, 1.09, 1.1]}, "Ti": {"mean_bond_A": 1.945, "shortest_bond_A": 1.817, "coordination": 5.6, "largest_shift_A": 0.15, "mean_PBEsol_born_charge_along_a_b_c_e": [6.59, 6.7, 7.04]}, "Nb": {"mean_bond_A": 1.974, "shortest_bond_A": 1.87, "coordination": 5.9, "largest_shift_A": 0.1, "mean_PBEsol_born_charge_along_a_b_c_e": [7.84, 8.03, 8.12]}, "O": {"largest_shift_A": 0.56, "mean_PBEsol_born_charge_along_a_b_c_e": [-2.99, -3.04, -3.11]}}, "framework's_bonds": {"ideal": 48, "lost": 0, "new": 0}, "valence_edge": {"over_the_mean_potential_at_the_oxygen_cores_eV": 122.14, "elements'_shares": {"O": 0.96}}, "conduction_edge": {"over_the_mean_potential_at_the_oxygen_cores_eV": 124.84, "elements'_shares": {"Nb": 0.63, "Ti": 0.3, "O": 0.06}}}, "changes": {"from": "perovskite CaTiO₃, stress-free", "1000 over the mean static permittivity": {"r²SCAN+rVV10": 6.0, "PBEsol": 7.2, "LDA": 2.2, "methods_agree_on_the_sign": "yes", "note": "In PBEsol this change is only an estimate, since a direction in the cell that it's compared with is too flat to resolve. With a force constant of 0.02 eV/Å² there, 1000 over that cell's permittivity is 0.2, but it could be from 0 to 0.9."}, "the permittivity between fields of ±1 MV/cm along the most polarisable axis": {"r²SCAN+rVV10": -11.0, "PBEsol": -26.0, "LDA": -3.0, "methods_agree_on_the_sign": "too close to tell"}, "the gap, in eV": {"r²SCAN+rVV10": -0.14, "PBEsol": -0.15, "LDA": -0.15, "HSE06": -0.23, "dielectric-dependent hybrid": -0.07, "methods_agree_on_the_sign": "yes"}}, "r²SCAN+rVV10_structure": {"cell_A": [[7.712, -0.068, 0.007], [-0.068, 7.7, 0.009], [0.007, 0.009, 7.672]], "fractional_positions": {"Ca": "0.0280 0.9828 0.9979; 0.9998 0.0385 0.5005; 0.0344 0.4759 0.0012; 0.4747 0.0269 0.5033", "Na": "0.9958 0.5001 0.5027; 0.5159 0.9937 0.0046; 0.5060 0.4732 0.0052; 0.4750 0.5088 0.5032", "Ti": "0.2652 0.2468 0.2444; 0.2565 0.2627 0.7492; 0.2613 0.7581 0.7526; 0.7615 0.2438 0.2477", "Nb": "0.2541 0.7448 0.2561; 0.7469 0.2577 0.7504; 0.7496 0.7403 0.2559; 0.7524 0.7490 0.7565", "O": "0.2094 0.2241 0.9995; 0.9942 0.2888 0.2768; 0.2020 0.9988 0.2792; 0.2766 0.2635 0.5002; 0.9984 0.2851 0.7227; 0.2048 0.9929 0.7173; 0.2779 0.7915 0.9975; 0.9958 0.7118 0.1951; 0.2832 0.4999 0.2115; 0.2106 0.7136 0.4987; 0.9934 0.7085 0.8003; 0.2825 0.4983 0.7846; 0.7716 0.3058 0.9994; 0.4964 0.2076 0.2278; 0.7936 0.0034 0.2034; 0.7301 0.1932 0.4993; 0.4980 0.2027 0.7734; 0.7938 0.0000 0.7938; 0.6920 0.7177 0.9993; 0.4989 0.7989 0.2968; 0.7091 0.5030 0.2937; 0.8044 0.7949 0.4987; 0.4982 0.7924 0.7008; 0.7078 0.5008 0.6988"}}, "notes_on_the_results": {"doubts": ["In r²SCAN+rVV10 and PBEsol a field of 1 MV/cm seems to switch the cell to another polarisation or form, which may even lie slightly lower, so the permittivity between the fields includes that jump, and may not be reversible.", "In r²SCAN+rVV10, PBEsol and the LDA the cell is polar, so its permittivity may be a frozen ferroelectric's, and far from that at room temperature."]}, "run_times": ["a search with the learned potential PET-MAD, 3 runs (20 to 40 atoms): 82 to 219 s each on 16 vCPUs (AMD EPYC, Intel Xeon).", "PBEsol relaxation in VASP, 6 runs (40 atoms): 241 to 1,056 s each on 32 vCPUs (AMD EPYC, Intel Xeon).", "PBEsol forces on displaced atoms in VASP, 13 runs (40 atoms): 1,230 to 2,174 s each on 32 vCPUs (AMD EPYC, Intel Xeon).", "r²SCAN+rVV10 relaxation in VASP, 2 runs (40 atoms): 914 to 1,545 s each on 32 vCPUs (AMD EPYC, Intel Xeon).", "PBEsol permittivity and Born charges by perturbation theory in VASP, 2 runs (40 atoms): 1,683 to 3,448 s each on 32 vCPUs (AMD EPYC).", "r²SCAN+rVV10 forces on displaced atoms in VASP, 11 runs (40 atoms): 822 to 1,305 s each on 32 vCPUs (AMD EPYC, Intel Xeon).", "r²SCAN+rVV10 forces on a crystal that slides across the grid in VASP, 10 runs (20 to 40 atoms): 368 to 2,707 s each on 16 vCPUs (AMD EPYC, Intel Xeon).", "r²SCAN+rVV10 relaxation under constant forces in VASP, 6 runs (40 atoms): 643 to 1,667 s each on 32 vCPUs (AMD EPYC, Intel Xeon).", "PBEsol relaxation under constant forces in VASP, 2 runs (40 atoms): 534 to 585 s each on 32 vCPUs (AMD EPYC).", "LDA relaxation in VASP (40 atoms): 521 s on 32 vCPUs (AMD EPYC).", "LDA forces on displaced atoms in VASP, 5 runs (40 atoms): 276 to 1,417 s each on 32 vCPUs (AMD EPYC, Intel Xeon).", "LDA permittivity and Born charges by perturbation theory in VASP (40 atoms): 1,574 s on 32 vCPUs (Intel Xeon).", "LDA relaxation under constant forces in VASP, 2 runs (40 atoms): 513 to 533 s each on 32 vCPUs (AMD EPYC).", "r²SCAN+rVV10 levels on a fine mesh in VASP (40 atoms): 1,008 s on 32 vCPUs (AMD EPYC).", "PBEsol levels on a fine mesh in VASP, 2 runs (40 atoms): 343 to 544 s each on 32 vCPUs (AMD EPYC, Intel Xeon).", "LDA levels on a fine mesh in VASP (40 atoms): 359 s on 32 vCPUs (Intel Xeon).", "HSE06 single point in VASP, 3 runs (20 to 40 atoms): 344 to 839 s each on 32 vCPUs (AMD EPYC, Intel Xeon).", "dielectric-dependent hybrid single point in VASP (40 atoms): 848 s on 32 vCPUs (Intel Xeon).", "PBEsol relaxation in VASP, 6 runs (20 atoms): 103 to 179 s each on 16 vCPUs (AMD EPYC, Intel Xeon).", "PBEsol forces on displaced atoms in VASP, 4 runs (20 atoms): 582 to 839 s each on 16 vCPUs (AMD EPYC).", "r²SCAN+rVV10 relaxation in VASP, 3 runs (20 atoms): 574 to 1,272 s each on 16 vCPUs (AMD EPYC).", "PBEsol permittivity and Born charges by perturbation theory in VASP, 2 runs (20 atoms): 672 to 872 s each on 16 vCPUs (AMD EPYC).", "r²SCAN+rVV10 forces on displaced atoms in VASP, 7 runs (20 atoms): 474 to 1,066 s each on 16 vCPUs (AMD EPYC, Intel Xeon).", "LDA relaxation in VASP, 2 runs (20 atoms): 141 to 279 s each on 16 vCPUs (AMD EPYC).", "LDA forces on displaced atoms in VASP, 3 runs (20 atoms): 151 to 623 s each on 16 vCPUs (AMD EPYC).", "PBEsol levels on a fine mesh in VASP, 2 runs (20 atoms): 107 to 190 s each on 16 vCPUs (AMD EPYC, Intel Xeon)."]}